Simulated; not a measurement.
{"formula": "Lu3ScO6", "space_group": "R-3", "property": "point defect", "of": {"defect": "Zr on Lu's site"}, "method": {"name": "r²SCAN supercell at one k-point, searched from several starting structures in PBEsol, corrected for its size, and set against HSE06's band edges", "program": "VASP 6.6.1, with our DFT code for the band edges and the permittivity, and pydefect 0.10.1 for the correction"}, "notes": ["Charges from +1 to −3 were calculated, in a supercell of 80 atoms whose images lie 10.8 Å apart. There, at one mean-value k-point, away from Γ, VASP relaxed 22 defect structures with PBEsol, and then, with r²SCAN, the best at each charge that the defect held. A relaxation stops, often at its first step in the second functional, once it is predicted to gain under 4 meV more in the first or 8 meV in the second, and that gain is counted. One that runs out of steps may have up to 50 meV left. The size correction (after Kumagai and Oba) uses a static permittivity of 11.4 to 13.1 by axis.", "The remaining notes are on the crystal's structure and ground state.", "The gap in r²SCAN is typically 20 to 30% too narrow, by our tests."], "caution": "Some of these results are doubtful; see the notes after them.", "values": {"host_band_gap_eV": 5.95, "stable_charges": [1, 0, -1, -2], "transition_levels": [{"charges": "+1/0", "above_valence_band_eV": 5.02, "below_conduction_band_eV": 0.93, "kind": "electron localised at the defect"}, {"charges": "0/-1", "above_valence_band_eV": null, "below_conduction_band_eV": null}, {"charges": "-1/-2", "above_valence_band_eV": 5.85, "below_conduction_band_eV": 0.1}], "formation_energy_with_fermi_level_at_valence_band_top_eV": {"+1": -4.32, "0": 0.7, "-1": 6.42, "-2": 12.27, "-3": 18.32}, "formation_energy_with_fermi_level_in_mid_gap_eV": -1.34, "growth_for_these_energies": {"favours_the_defect": "most", "chemical_potentials_from_elements_at_0_K_eV": {"Zr": -0.28, "Lu": -1.36}, "in_equilibrium_with": ["solid Sc₂O₃ from the Materials Project", "solid ZrO (structure by analogy)", "solid Lu₄Zr₃O₁₂ from the Materials Project"]}, "unpaired_electrons": {"+1": 0, "0": 1, "-1": 0, "-2": 1}, "capture_of_a_carrier": {"charge_before": 0, "captures": "hole", "zero_phonon_line_eV": 5.02, "relaxation_energy_eV": 0.95, "mean_phonon_energy_meV": 68, "huang_rhys_factor": 14.0, "classical_barrier_to_nonradiative_capture_eV": 4.38, "emission_peak_if_radiative_eV": 4.07, "emission_width_at_300_K_eV": 0.64}}, "structure": {"cell": {"a": 9.266, "c": 10.786}, "sites": [["Lu", "18f", 0.0411, 0.2666, 0.2062], ["Sc", "3a", 0, 0, 0], ["Sc", "3b", 0, 0, 0.5], ["O", "18f", 0.0258, 0.2112, 0.4024], ["O", "18f", 0.0279, 0.1865, 0.8771]], "relaxed_in": "r²SCAN", "starting_structure": "a guess, made by putting other elements into another crystal's structure, and relaxing or resizing it with learned potentials"}, "ground_state": {"method": "r²SCAN", "program": "our DFT code", "energy_above_hull_meV_per_atom": 0, "magnetic_order": "none"}, "notes_on_the_results": {"notes": ["Aligned by the mean electrostatic potential, HSE06's valence-band top lies 0.88 eV below r²SCAN's, and its conduction-band bottom 0.29 eV above r²SCAN's, whose gap is 4.78 eV with the supercell's settings. Unless it is said below, a deep level stays put while those edges move, so its depth changes by that edge's shift.", "At the level (+1/0) the electron is localised on a single Zr (one with 6 O neighbours). Its energy is taken from the orbital that it fills, in the distorted cell with that orbital empty, since r²SCAN would spread it out, and moves with the conduction-band bottom from r²SCAN to HSE06. The level (0/−1) isn't settled, since if the localised electron comes out too deep, it comes out too near the conduction band. The crossing (+1/−1) doesn't depend on that, and lies 5.37 eV above the valence-band top.", "At a charge of +1, it has 6 O at 2.06 to 2.19 Å, where Lu had 6 O at 2.16 to 2.29 Å. At a charge of −1, it has 5 O at 2.04 to 2.23 Å, where Lu had 6 O at 2.16 to 2.29 Å (of which 1 O is now 2.57 Å away), and lies 0.3 Å off the site. At a charge of −2, with one unpaired electron and 51% of the atoms' spin on one Zr, it has 5 O at 2.09 to 2.34 Å, where Lu had 6 O at 2.16 to 2.29 Å (of which 1 O is now 2.74 Å away), and lies 0.4 Å off the site. At a charge of 0 the defect has the localised electron. 73% of its orbital is on one Zr. The Zr's 6 bonds to O, of 2.06 to 2.19 Å, lengthen by between 0.01 and 0.12 Å.", "At a charge of 0 the defect can capture a hole from the valence-band top, which frees 5.02 eV. The atoms then move, by 1.6 amu^½ Å in mass-weighted distance, and give 0.95 eV to phonons, so the emission peaks at 4.07 eV. Of that relaxation, 0.34 eV is the correction for the cell's size, mostly for the ions' polarisation beyond it. The motion and its forces are only those within the cell. By the forces that set off that motion, the phonons' mean energy is 68 meV, and so the Huang–Rhys factor is 14. That makes the band 0.60 eV wide at half its height in the cold, and 0.64 eV at 300 K. The two states' parabolas cross 4.4 eV up, which is the classical barrier to capture without light. Any error in HSE06's gap passes into these energies. Stiff modes rule the phonons' mean energy, so the Huang–Rhys factor is a lower bound. In our tests in GaN, this method's emission peaks were 0.15 to 0.9 eV too low.", "Where Zr has a partly filled d or f shell, its levels are less sure, since r²SCAN misplaces such a shell. That near the conduction-band bottom, and at so high a charge, (−1/−2) may not lie in the gap at all, given the error of the correction for the cell's size.", "By this method an electron also traps itself in the perfect crystal, by 0.33 eV, so no more than the rest of its depth binds it to the defect.", "These numbers aren't settled, and are only for information. Counted from the valence-band top, the runs put the level (0/−1) at 5.72 eV.", "O₂ is taken as no richer than at 1000 K and 1 bar, and all else is at 0 K. With the Fermi level less than 4.32 eV above the valence-band top its energy is below zero, so it would form until it had pushed the Fermi level back.", "At a charge of −3, where it isn't stable, the last carriers may be the band's own, which only so small a cell holds near the defect. The level (−1/−2) lies inside r²SCAN's own conduction band, and would leave the gap if it moved with that edge to HSE06's. By this method, the last electron at a charge of −2 is bound hardly more deeply, if at all, than one that traps itself in the perfect crystal, which gains 0.33 eV with its self-interaction avoided. So it may belong or pass to the host, and that charge may not be stable. The charge −1 is stable by only 0.06 eV, which is within this method's error, so it may not be stable at all. Only the nearest neighbours are listed, so longer bonds may be left out. HSE06 often makes so wide a gap too narrow, by a few tenths of an eV or, in the widest, by over 2 eV, so levels may lie further from one edge or both than is given, and one just inside the true gap may be missed. The edges' error also passes into the formation energies of charged states, and of those with a shallow or localised carrier."], "on_the_method": {"known_error": "Twenty donors' levels were 0.15 eV from measured ones on average, but the seven deeper than 0.1 eV were 0.4 off and the worst 1.4; formation energies were 0.5 eV off for Schottky and Frenkel pairs, nearly all in halides, and a like calculation of neutral oxygen vacancies was 0.8 eV off."}}, "run_times": {"this_property": ["Our DFT code, r²SCAN single point (20 atoms, 54 k-points): 12 s on 4 vCPUs (AMD EPYC).", "Our DFT code, HSE06 single point (20 atoms, 3×3×3 k-mesh): 44 s on 16 vCPUs (AMD EPYC).", "Our DFT code, r²SCAN single point with band energies (20 atoms, 81 k-points, bands at 4 k-points): 15 s on 4 vCPUs (AMD EPYC).", "Our DFT code, r²SCAN DFPT Γ-point phonons, permittivity and Born charges with their ground state (20 atoms, 54 k-points, further k-points of its own for the field's response): 61 s on 16 vCPUs (AMD EPYC).", "pydefect, finite-size charge corrections, 32 runs: 2 to 4 s each on 4 vCPUs, summing to 78 s.", "Its runs, timed or not, include those on the perfect crystal, and any on an element, but not those behind its hull of competing phases."]}}